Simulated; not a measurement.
{"formula": "Sc2V2Ge2C", "space_group": "I4/mmm", "property": "magnetic ground state among collinear orders", "method": {"name": "r²SCAN", "program": "dft", "known_error": "On metals of V to Ni other than oxides and halides in our tests, it told rightly whether a magnet has a net moment or is an antiferromagnet in 82 of 96, made strong magnets' net moments 14% too large on average, and gave moments to 13 of 22 that have no magnetic order. Its competing phases and elements may have used one too. Put on one zero, their energies agreed within 0.13 meV per atom in nine of ten, but about one magnetic run in fifty ended in another state."}, "notes": ["The moments are spins alone, and a site's is that within a sphere whose radius is about 0.4 of its atom's shortest bond.", "Plain r²SCAN's moments in the antiferromagnetic metals that we tested were about right where the measured ones are large, but 1 to 2 μB too high where those are about 2 μB or less. Plain r²SCAN also gives moments, small or large, to many metals that have no magnetic order."], "caution": "Some of these results are doubtful; see the notes after them.", "values": {"magnetic_order": "antiferromagnetic", "kind_of_order_is_decided_in_this_method": true, "net_moment_μB_per_formula_unit": 0.0, "site_moments_μB": {"V": [0.83, -0.83], "Ge": [0.03, -0.03, 0.0]}, "list_of_orders": [{"order": "the ground state's order (spins opposed in half of the V–V pairs at 2.83 Å, none of the other V–V pairs at 4.00 Å and half of the V–V pairs at 6.93 Å)", "energy_meV_per_magnetic_atom": -63}, {"order": "spins opposed in half of the V–V pairs at 2.83 Å, all of the other V–V pairs at 4.00 Å and all of the V–V pairs at 6.93 Å", "energy_meV_per_magnetic_atom": -14.6}, {"order": "spins opposed in all of the V–V pairs at 2.83 Å, none of the other V–V pairs at 4.00 Å and none of the V–V pairs at 6.93 Å", "energy_meV_per_magnetic_atom": -12.0}, {"order": "parallel spins", "energy_meV_per_magnetic_atom": 0}]}, "structure": {"cell": {"a": 3.986, "c": 13.919}, "sites": [["Sc", "4e", 0, 0, 0.163], ["V", "4c", 0, 0.5, 0], ["Ge", "4e", 0, 0, 0.3687], ["C", "2a", 0, 0, 0]], "relaxed_in": "r²SCAN", "starting_structure": "a calculated one from the Alexandria database"}, "ground_state": {"method": "r²SCAN", "program": "dft", "energy_above_hull_meV_per_atom": 0}, "notes_on_the_results": {"notes": ["By their coarse meshes of k-points, the list's energies can be several meV off.", "Spins are opposed in half of the V–V pairs at 2.82 Å and in half at 3.99 Å.", "This is the lowest state found from nine collinear starts. The list's distances and energies, per V, are from rougher runs with fewer k-points, on the structure relaxed from parallel spins. With the two compared states relaxed and with the full k-points, this state lies 72 meV per V below parallel spins. The list leaves out further states, from −9.4 up.", "In its magnetic order, a distortion shifts atoms by up to 0.02 Å, which is averaged out in the structure that is given."]}}